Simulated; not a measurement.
{"formula": "Ba3Sr", "space_group": "P4/mmm", "property": "plasma frequency and Fermi velocity", "method": {"name": "r²SCAN", "program": "The DFT code and BoltzTraP2 26.3.1", "known_error": "In our tests on 28 metals, its plasma frequencies missed the measured ones by 13% in the median and were mostly too high, most of all in the magnets Fe and FeSn, at 1.7 and 2.6 times the measured."}, "notes": ["BoltzTraP2 interpolated the bands from 1330 irreducible k-points. The sums over the Fermi surface are at 300 K, without spin–orbit coupling. The plasma frequency is Drude's, unscreened. All electrons are taken to have one mean free path λ, which isn't calculated. Correlations that make electrons heavier are left out.", "These are the figures of the magnetic order that is given, and can change much with that order."], "caution": "The crystal's structure or ground state is in some doubt; see the notes after the results.", "structure": {"cell": {"a": 5.031, "c": 10.264}, "sites": [["Ba", "1a", 0, 0, 0], ["Ba", "2h", 0.5, 0.5, 0.2594], ["Sr", "1b", 0, 0, 0.5]], "relaxed_in": "r²SCAN", "starting_structure": "a calculated one from the Alexandria database"}, "values": {"plasma_frequency_eV": 1.87, "rms_fermi_velocity_1e5_m_per_s": 3.6, "resistivity_times_mean_free_path_1e-16_ohm_m2": 53.9, "lowest_plasma_frequency_eV": 1.72, "highest_plasma_frequency_eV": 2.15, "resistivity_times_mean_free_path_along_best_axis_1e-16_ohm_m2": 42.2, "resistivity_times_mean_free_path_along_worst_axis_1e-16_ohm_m2": 62.5}, "ground_state": {"method": "r²SCAN", "program": "dft", "energy_above_hull_meV_per_atom": 0, "magnetic_order": "ferromagnetic"}, "notes_on_the_results": {"notes": ["The plasma frequency is 1.72 eV in the ab plane and 2.15 along c, with a root mean square of 1.87.", "The resistivity times λ is 62.5 × 10⁻¹⁶ Ω m² in the ab plane and 42.2 along c, with a harmonic mean of 53.9.", "The mean plasma frequency is 1.47 eV for the majority spin and 1.16 eV for the minority spin, which add in squares. In these sums the two spins have 0.41 and 0.27 states per eV and atom, with root-mean-square velocities of 3.64 and 3.54 × 10⁵ m/s. With one relaxation time, the current's spin polarisation is 24%, in favour of the majority spin.", "The remaining notes are on the crystal's structure and ground state.", "DFT often gives a metal weak moments that the real one lacks, so this one's may not be real."]}, "run_times": {"this_property": ["r²SCAN single point with band energies, 9 runs (4 atoms, 800 k-points, spin-polarised): from 19 s (bands at 90 k-points) to 49 s (bands at 1,330 k-points) on 16 vCPUs (AMD EPYC), summing to 4.3 min.", "BoltzTraP2, band interpolation and Boltzmann transport, 5 runs (4 atoms): from 4 s (14 bands, 40 irreducible k-points) to 14 s (14 bands, 1,330 irreducible k-points) on 4 vCPUs (AMD EPYC), summing to 33 s.", "Together these used 70 vCPU-minutes."]}}